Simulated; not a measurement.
{"formula": "YSi", "space_group": "Cmcm", "property": "orbital make-up of the electronic states", "method": {"name": "r²SCAN, with Löwdin's projections of the states", "program": "our DFT code", "known_error": "In our tests on 61 crystals, our DFT code and VASP agreed within 0.05 eV on a centre and 1 point on a share nine times in ten, but another choice of orbitals often changes a share by 10 to 60% of itself, and typically moves a centre by 0.1 eV, or by 0.3 for an early metal's d and 0.7 for a metal's p."}, "notes": ["Our DFT code projects the states on free atoms' orbitals, made orthogonal by Löwdin's method, and our own script averages over energy, so counts and shares are approximate.", "A shell's centre is the mean energy of the middle 80% of its filled states, over all its element's atoms, and its marks are the means around their 10% and 90% points. Its count includes its share of the bonds, so a formally empty shell has one too.", "Energies are from the Fermi level, and states are counted down to −17 eV. A shell may have gaps between its marks, so its centre is a mean and needn't be a level. Weight in a distant band can pull a mark far out, and the centre too.", "Densities of states are of both spins, and are converged to about 5%, except beside narrow peaks and in dips. Those at the Fermi level are averaged over about 0.1 eV, so beside a steep edge they take in its tail.", "The rest of the states lies in shells that aren't named, such as most elements' outer s, or in no orbital, as between the atoms. Most metals' empty p shells aren't projected on, so their neighbours' counts and shares take in part of that weight.", "The d shell of Y is wide enough to take in part of the neighbours' states, so its weight in the filled states and at the Fermi level can be too high.", "The remaining notes are on the crystal's structure and ground state.", "A crystal with this formula and space group has been made, but this one began from another, predicted structure, and needn't have the same arrangement of atoms."], "caution": "The crystal's structure or ground state is in some doubt; see the notes after the results.", "values": {"filled_shells": {"Y 4d": {"electrons_per_atom": 2.2, "centre_eV": -2.09, "lower_mark_eV": -6.8, "upper_mark_eV": -0.2}, "Si 3p": {"electrons_per_atom": 3.0, "centre_eV": -2.96, "lower_mark_eV": -6.4, "upper_mark_eV": -1.2}}, "states_at_the_fermi_level_per_eV_per_atom": 0.56, "mean_states_per_eV_per_atom_in_ranges_from_the_fermi_level": {"−1.5 to 0 eV": 0.45, "−0.3 to 0 eV": 0.78, "0 to 0.3 eV": 0.42, "0 to 1.5 eV": 0.42}, "shares_at_the_fermi_level_percent": {"Y 4d": 72, "Si 3p": 18, "the rest": 10}, "states_at_the_fermi_level_per_eV_per_atom_of_its_element": {"Y 4d": 0.81, "Si 3p": 0.21}}, "structure": {"cell": {"a": 4.307, "b": 12.82, "c": 6.32}, "sites": [["Y", "4c", 0, 0.0497, 0.25], ["Y", "4c", 0, 0.7764, 0.25], ["Si", "8f", 0, 0.4038, 0.0558]], "relaxed_in": "r²SCAN", "starting_structure": "a guess, made by putting other elements into another crystal's structure, and relaxing or resizing it with learned potentials"}, "ground_state": {"method": "r²SCAN", "program": "our DFT code", "energy_above_hull_meV_per_atom": 29, "magnetic_order": "none"}, "notes_on_the_results": {"notes": ["Within 1.5 eV of the Fermi level the density of states, per eV and atom and averaged over about 0.1 eV, is highest (0.85) at −0.20 eV. It stays above half of that from −0.53 to +0.13 eV. Within 1.5 eV of the Fermi level it is lowest (0.29) at −1.45 eV.", "The remaining notes are on the crystal's structure and ground state.", "The crystal lies 29 meV per atom above another structure of this formula, one from the Materials Project in space group Cmcm too but with its atoms arranged differently."]}, "run_times": {"this_property": ["Our DFT code, r²SCAN single point with density of states (8 atoms, 486 k-points, 2,816-point k-mesh for the density of states): 30 s on 16 vCPUs (AMD EPYC)."]}}